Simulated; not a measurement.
{"formula": "La2Rh", "space_group": "Cmcm", "property": "relaxed structure and formation energy", "method": {"name": "r²SCAN", "program": "dft", "known_error": "On alloys and other crystals with few anions or none in our tests, it missed measured formation enthalpies by 0.05 eV per atom and volumes by 1.5% on average. Its competing phases and elements may have used any of our builds. Put on one zero, their energies agreed within 0.13 meV per atom in nine of ten, but about one magnetic run in fifty ended in another state."}, "notes": ["A learned potential took the relaxation's first steps, and DFT finished it. No distortion of lower symmetry was looked for, except any that an order of spins or orbitals brings, so the crystal may be unstable against one.", "The hull is built from a list of measured and predicted phases of these elements, in the same method. Most of those were relaxed by a learned potential and then loosely by DFT, which in a few left the potential's cell as it was.", "In our tests the cohesive energies of 22 transition metals missed by 0.4 eV per atom on average, and a compound carries its elements' errors in proportion.", "The states at the Fermi level are averaged over about 0.1 eV.", "A label such as La1 counts that element's sites, in the structure's order.", "The formation energy is relative to double hcp La and fcc Rh."], "caution": "Some of these results are doubtful; see the notes after them.", "structure": {"cell": {"a": 3.95, "b": 12.622, "c": 7.03}, "sites": [["La", "4a", 0, 0, 0], ["La", "4c", 0, 0.2752, 0.25], ["Rh", "4c", 0, 0.6227, 0.25]], "relaxed_in": "r²SCAN", "before_relaxation": {"source": "a calculated one from the Alexandria database", "space_group": "Cmcm", "cell": {"a": 3.982, "b": 12.568, "c": 6.995}, "sites": [["La", "4a", 0, 0, 0], ["La", "4c", 0, 0.2775, 0.25], ["Rh", "4c", 0, 0.6206, 0.25]]}}, "values": {"formation_energy_eV_per_atom": -0.581, "energy_above_hull_meV_per_atom": 35, "cohesive_energy_eV_per_atom": 5.01, "band_gap_eV": 0.0, "states_at_fermi_level_per_eV_per_atom": 0.91, "unenhanced_sommerfeld_coefficient_mJ_per_K2_per_mol_of_atoms": 2.16, "density_g_per_cm3": 7.21, "volume_Å3_per_atom": 29.21, "magnetic_order": "none", "dimensions_of_bonding": 3, "is_polar": false, "nearest_neighbours_Å": {"La–Rh": 2.76}, "neighbours": {"La1": "4 Rh at 3.06 Å and 10 La at 3.52 to 3.95 Å", "La2": "2 Rh at 2.76 Å (91° apart) and 8 La (4 at 3.88, 2 at 3.89 and 2 at 3.95 Å) [2 more Rh at 3.74 Å]", "Rh": "6 La (2 at 2.76 and 4 at 3.06 Å) [trigonal prism]"}, "shortest_distances_of_other_pairs_Å": {"Rh–Rh": 3.95}, "lowest_mixture_of_other_formulas": [{"formula": "La7Rh3", "space_group": "P6_3mc", "share_of_atoms": 0.556, "formation_energy_eV_per_atom": -0.572, "structure_is_from": "the Materials Project"}, {"formula": "La5Rh3", "space_group": "P-1", "share_of_atoms": 0.444, "formation_energy_eV_per_atom": -0.67, "structure_is_from": "Alexandria"}], "energy_above_that_mixture_meV_per_atom": 35}, "notes_on_the_results": {"notes": ["Another structure of this formula, one from Alexandria in space group R-3m, lies 19 meV per atom below the crystal. That structure has a formation energy of −0.600 eV per atom and 32.2 Å³ per atom, and is listed with 3 atoms in its primitive cell. On its own mesh of k-points, that structure's gap is zero in r²SCAN.", "No lower state came from starting with parallel or opposed spins."]}, "run_times": {"relaxation_and_ground_state": ["The learned potential PET-MAD, first guess at the structure, which DFT may not use (6 atoms): 12 s on 4 vCPUs (AMD EPYC).", "r²SCAN single point, 16 runs: from 8 s (6 atoms, 192 k-points, light settings) to 65 s (6 atoms, 192 k-points, spin-polarised, light settings) on 4 vCPUs, summing to 8.2 min.", "r²SCAN relaxation (6 atoms, 240 k-points, 6 steps): 23 s on 4 vCPUs (Intel Xeon).", "r²SCAN single point with band energies (6 atoms, 240 k-points, bands at 220 k-points): 13 s on 16 vCPUs (AMD EPYC).", "Together these used 39 vCPU-minutes."]}}